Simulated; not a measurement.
{"formula": "MoO3", "space_group": "P6/mmm", "property": "point defect", "of": {"defect": "Mo vacancy"}, "method": {"name": "r²SCAN supercell at one k-point, searched from several starting structures in PBEsol, corrected for its size, and set against HSE06's band edges", "program": "VASP 6.6.1, with our DFT code for the band edges and the permittivity, and pydefect 0.10.1 for the correction"}, "notes": ["Charges from +2 to −6 were calculated, in a supercell of 72 atoms whose images lie 10.6 Å apart. There, at one mean-value k-point, away from Γ, VASP relaxed 52 defect structures with PBEsol, and then, with r²SCAN, the best at each charge that the defect held. A relaxation stops, often at its first step in the second functional, once it is predicted to gain under 4 meV more in the first or 8 meV in the second, and that gain is counted. One that runs out of steps may have up to 50 meV left. The size correction (after Kumagai and Oba) uses a static permittivity taken as over 200. In our DFT code's perturbation theory with r²SCAN a polar vibration is imaginary, at 472i cm⁻¹, so the crystal has no static permittivity of its own, and that vibration is taken as real and very soft."], "caution": "Some of these results are doubtful; see the notes after them.", "values": {"stable_charges": null, "transition_levels": null, "formation_energy_with_fermi_level_at_valence_band_top_eV": null, "formation_energy_with_fermi_level_in_mid_gap_eV": null}, "structure": {"cell": {"a": 7.375, "c": 3.79}, "sites": [["Mo", "3f", 0.5, 0, 0], ["O", "3g", 0.5, 0, 0.5], ["O", "6l", 0.2149, 0.4298, 0]], "relaxed_in": "r²SCAN", "starting_structure": "a calculated one from the Alexandria database"}, "ground_state": {"method": "r²SCAN", "program": "our DFT code", "energy_above_hull_meV_per_atom": 111, "magnetic_order": "none"}, "notes_on_the_results": {"notes": ["By its imaginary polar vibration the perfect crystal would distort at 0 K, and these numbers are for the undistorted form.", "In our DFT code's perturbation theory with r²SCAN a polar vibration at Γ is imaginary, at 472i cm⁻¹, so the crystal would distort, unless zero-point motion or heat holds it. The numbers below are for its undistorted form, and may include some of that distortion's gain. Any correction for the cell's size uses a stand-in for its permittivity. So they are printed only as calculated, and, whatever is said below, none counts as a value.", "The band edges are HSE06's, by our DFT code, 0.9 eV apart. Aligned by the mean electrostatic potential, HSE06's valence-band top lies 0.67 eV below r²SCAN's, and its conduction-band bottom level with r²SCAN's, whose gap is 0.22 eV with the supercell's settings. Unless it is said below, a deep level stays put while those edges move, so its depth changes by that edge's shift.", "The defect's levels aren't settled, since at a charge of +1, 0, −1, −2, −3, −4 and −6 the whole cell rearranged. Started from the same rearrangement, the perfect supercell falls by 4.93 eV in PBEsol, so at the search's rough settings the crystal itself isn't stable.", "These further numbers aren't settled. States at a charge of +1, 0, −1, −2, −3, −4 and −6 aren't counted, since the whole cell rearranged. If they are counted, then by r²SCAN's own states, at +1, 0, −1, −2, −3, −4 and −6, (+1/0) lies 0.41 eV below the conduction-band bottom, the uncounted state at a charge of −1 misses being stable by 0.15 eV, the uncounted state at a charge of −2 misses being stable by 0.64 eV, the uncounted state at a charge of −3 misses being stable by 1.33 eV, the uncounted state at a charge of −4 misses being stable by 2.16 eV and the uncounted state at a charge of −6 misses being stable by 2.11 eV. A rearranged cell's energy may include the 4.93 eV that the perfect supercell gains too. The formation energy in mid-gap is then −3.49 eV, under the conditions of growth that favour the defect most.", "The remaining notes are on the crystal's structure and ground state.", "The crystal lies 111 meV per atom above another structure of this formula, one from the Materials Project in space group P2_1/c.", "Another structure of this formula, a measured one (COD 9014987) in space group Pnma, lies 83 meV per atom below the crystal.", "In r²SCAN, a gap as narrow as this crystal's is often half the real one, or less."], "on_the_method": {"known_error": "This sort of defect wasn't checked systematically, but donors' levels deeper than 0.1 eV were 0.4 eV from measured ones on average, and anion vacancies' 0.6 eV; formation energies were 0.5 eV off for Schottky and Frenkel pairs, nearly all in halides, and a like calculation of neutral oxygen vacancies was 0.8 eV off."}}, "run_times": {"this_property": ["Our DFT code, r²SCAN single point (12 atoms, 54 k-points): 4 s on 4 vCPUs (AMD EPYC).", "Our DFT code, HSE06 single point with band energies (12 atoms, 112 k-points, bands at 1 k-point): 22 s on 16 vCPUs (AMD EPYC).", "Our DFT code, HSE06 single point (12 atoms, 112 k-points): 19 s on 16 vCPUs (AMD EPYC).", "Our DFT code, r²SCAN single point with band energies (12 atoms, 128 k-points, bands at 4 k-points): 5 s on 4 vCPUs (AMD EPYC).", "Our DFT code, r²SCAN DFPT Γ-point phonons, permittivity and Born charges with their ground state (12 atoms, 200 k-points, 1,024-point k-mesh for the density and further k-points of its own for the field's response): 74 s on 16 vCPUs (AMD EPYC).", "pydefect, finite-size charge corrections, 56 runs: 2 to 3 s each on 4 vCPUs, summing to 2.2 min.", "Its runs, timed or not, include those on the perfect crystal, and any on an element, but not those behind its hull of competing phases."]}}